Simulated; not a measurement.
{"formula": "Sr2Ca(BO3)2", "space_group": "R-3m", "property": "point defect", "of": {"defect": "Si on B's site"}, "method": {"name": "r²SCAN supercell at one k-point, searched from several starting structures in PBEsol, corrected for its size, and set against HSE06's band edges", "program": "VASP 6.6.1, with our DFT code for the band edges and the permittivity, and pydefect 0.10.1 for the correction"}, "notes": ["Charges from +1 to −1 were calculated, in a supercell of 66 atoms whose images lie 10.0 Å apart. There, at one mean-value k-point, away from Γ, VASP relaxed eight defect structures with PBEsol, and then, with r²SCAN, the best at each charge that the defect held. A relaxation stops, often at its first step in the second functional, once it is predicted to gain under 4 meV more in the first or 8 meV in the second, and that gain is counted. One that runs out of steps may have up to 50 meV left. The size correction (after Kumagai and Oba) uses a static permittivity of 8.8 to 12.8 by axis.", "Only the nearest neighbours are listed, so longer bonds may be left out.", "The remaining notes are on the crystal's structure and ground state.", "The gap in r²SCAN is typically 20 to 30% too narrow, by our tests."], "caution": "Some of these results are doubtful; see the notes after them.", "values": {"stable_charges": null, "transition_levels": null, "formation_energy_with_fermi_level_at_valence_band_top_eV": null, "formation_energy_with_fermi_level_in_mid_gap_eV": null}, "structure": {"cell": {"a": 5.293, "c": 17.506}, "sites": [["Sr", "6c", 0, 0, 0.2103], ["Ca", "3a", 0, 0, 0], ["B", "6c", 0, 0, 0.4224], ["O", "18h", 0.1504, 0.8496, 0.5773]], "relaxed_in": "r²SCAN", "starting_structure": "a calculated one from the Open Quantum Materials Database"}, "ground_state": {"method": "r²SCAN", "program": "our DFT code", "energy_above_hull_meV_per_atom": 30, "magnetic_order": "none"}, "notes_on_the_results": {"notes": ["The band edges are HSE06's, by our DFT code, 5.2 eV apart. Aligned by the mean electrostatic potential, HSE06's valence-band top lies 0.80 eV below r²SCAN's, and its conduction-band bottom 0.25 eV above r²SCAN's, whose gap is 4.17 eV with the supercell's settings. Unless it is said below, a deep level stays put while those edges move, so its depth changes by that edge's shift.", "The defect's levels aren't settled, since at a charge of −1 the whole cell rearranged. Started from the same rearrangement, the perfect supercell falls by 1.17 eV in PBEsol, so at the search's rough settings the crystal itself isn't stable.", "The study goes on without counting those runs of the defect, so none of the numbers below is settled. As the Fermi level rises through the gap, the defect's charge goes from +1 to 0, then −1. (+1/0) lies 2.64 eV above the valence-band top and 2.58 eV below the conduction-band bottom. (0/−1) lies 3.33 eV above the valence-band top and 1.89 eV below the conduction-band bottom.", "At a charge of +1, it has 3 O at 1.56 Å, where B had 3 O at 1.38 Å, and lies 0.3 Å off the site. At a charge of 0, with one unpaired electron and 84% of the atoms' spin on one Si and three O, it has 3 O at 1.60 Å, where B had 3 O at 1.38 Å, and lies 0.3 Å off the site. At a charge of −1, it has 3 O at 1.67 Å, where B had 3 O at 1.38 Å, and lies 0.5 Å off the site.", "Formation energy, not settled: 1.90 eV with the Fermi level in mid-gap (−0.71 eV at the valence-band top and 0.04 eV at the conduction-band bottom), under the conditions of growth that favour the defect most, with chemical potentials, counted from the elements at 0 K, of −0.68 eV for Si and −0.24 eV for B, in equilibrium with solid Sr₃(BO₃)₂ from the Materials Project, solid SrB₆ from the Materials Project, solid Sr₂SiO₄ from the Materials Project and solid SrSiO₃ from the Materials Project. Where the energy is below zero, the defect would form until it had moved the Fermi level. These energies put the crystal 30 meV per atom above its competing phases of other formulas, so it is taken as level with them, which narrows the chemical potentials' range or fixes them.", "At a charge of 0 the defect can capture a hole from the valence-band top, which frees 2.64 eV. Its luminescence isn't settled, since its levels aren't, so these numbers are only for information. The atoms then move, by 3.9 amu^½ Å in mass-weighted distance, and give 2.00 eV to phonons, so the emission peaks at 0.65 eV. Of that relaxation, 0.49 eV is the correction for the cell's size, mostly for the ions' polarisation beyond it. The motion and its forces are only those within the cell. By the forces that set off that motion, the phonons' mean energy is 53 meV, and so the Huang–Rhys factor is 38. That makes the band 0.77 eV wide at half its height in the cold, and 0.87 eV at 300 K. The two states' parabolas cross 0.05 eV up, which is the classical barrier to capture without light. Any error in HSE06's gap passes into these energies.", "At a charge of −1 at least one starting structure didn't settle, or rearranged the whole cell, and is left out.", "These further numbers aren't settled. Another state at a charge of −1 isn't counted, since the whole cell rearranged. If it is counted, then by r²SCAN's own states, at +1, 0 and −1, (0/−1) lies 2.54 eV below the conduction-band bottom. A rearranged cell's energy may include the 1.17 eV that the perfect supercell gains too.", "The remaining notes are on the crystal's structure and ground state.", "Another structure of this formula, one from OQMD in space group C2/m, lies 27 meV per atom below the crystal."], "on_the_method": {"known_error": "Twenty donors' levels were 0.15 eV from measured ones on average, but the seven deeper than 0.1 eV were 0.4 off and the worst 1.4; formation energies were 0.5 eV off for Schottky and Frenkel pairs, nearly all in halides, and a like calculation of neutral oxygen vacancies was 0.8 eV off."}}, "run_times": {"this_property": ["Our DFT code, r²SCAN single point (11 atoms, 108 k-points): 6 s on 4 vCPUs (AMD EPYC).", "Our DFT code, HSE06 single point with band energies (11 atoms, 50 k-points, bands at 1 k-point): 22 s on 16 vCPUs (AMD EPYC).", "Our DFT code, r²SCAN single point with band energies (11 atoms, 196 k-points, bands at 4 k-points): 11 s on 4 vCPUs (AMD EPYC).", "Our DFT code, r²SCAN DFPT Γ-point phonons, permittivity and Born charges with their ground state (11 atoms, 108 k-points, further k-points of its own for the field's response): 19 s on 16 vCPUs (AMD EPYC).", "pydefect, finite-size charge corrections, 11 runs: 2 to 3 s each on 4 vCPUs (AMD EPYC), summing to 29 s.", "Its runs, timed or not, include those on the perfect crystal, and any on an element, but not those behind its hull of competing phases."]}}